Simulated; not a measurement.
{"formula": "LaPd2GeP", "space_group": "I4mm", "property": "orbital make-up of the electronic states", "method": {"name": "r²SCAN, with Löwdin's projections of the states", "program": "our DFT code", "known_error": "In our tests on 61 crystals, our DFT code and VASP agreed within 0.05 eV on a centre and 1 point on a share nine times in ten, but another choice of orbitals often changes a share by 10 to 60% of itself, and typically moves a centre by 0.1 eV, or by 0.3 for an early metal's d and 0.7 for a metal's p."}, "notes": ["Our DFT code projects the states on free atoms' orbitals, made orthogonal by Löwdin's method, and our own script averages over energy, so counts and shares are approximate.", "A shell's centre is the mean energy of the middle 80% of its filled states, over all its element's atoms, and its marks are the means around their 10% and 90% points. Its count includes its share of the bonds, so a formally empty shell has one too.", "Energies are from the Fermi level, and states are counted down to −12 eV, or −17 for La 5d, Ge 4s, Ge 4p and P 3p. A shell may have gaps between its marks, so its centre is a mean and needn't be a level. Weight in a distant band can pull a mark far out, and the centre too.", "Densities of states are of both spins, and are converged to about 5%, except beside narrow peaks and in dips. Those at the Fermi level are averaged over about 0.1 eV, so beside a steep edge they take in its tail.", "The rest of the states lies in shells that aren't named, such as most elements' outer s, or in no orbital, as between the atoms. Most metals' empty p shells aren't projected on, so their neighbours' counts and shares take in part of that weight.", "The d shell of La is wide enough to take in part of the neighbours' states, so its weight in the filled states and at the Fermi level can be too high.", "The f shell of La is empty in the free atom, so its count is mixed in from other states, and its weight in the filled states and at the Fermi level depends much on the projection."], "values": {"filled_shells": {"La 5d": {"electrons_per_atom": 2.1, "centre_eV": -2.83, "lower_mark_eV": null, "upper_mark_eV": -0.4}, "La 4f": {"electrons_per_atom": 0.2, "centre_eV": -2.21, "lower_mark_eV": -5.8, "upper_mark_eV": -0.2}, "Pd 4d": {"electrons_per_atom": 9.3, "centre_eV": -3.45, "lower_mark_eV": -5.2, "upper_mark_eV": -1.4}, "Ge 4s": {"electrons_per_atom": 1.3, "centre_eV": -9.01, "lower_mark_eV": -11.6, "upper_mark_eV": -3.2}, "Ge 4p": {"electrons_per_atom": 2.8, "centre_eV": -3.49, "lower_mark_eV": -6.4, "upper_mark_eV": -0.6}, "P 3p": {"electrons_per_atom": 3.6, "centre_eV": -4.1, "lower_mark_eV": -6.4, "upper_mark_eV": -1.0}}, "states_at_the_fermi_level_per_eV_per_atom": 0.38, "mean_states_per_eV_per_atom_in_ranges_from_the_fermi_level": {"−1.5 to 0 eV": 0.6, "−0.3 to 0 eV": 0.43, "0 to 0.3 eV": 0.37, "0 to 1.5 eV": 0.31}, "shares_at_the_fermi_level_percent": {"Pd 4d": 28, "La 5d": 25, "Ge 4p": 22, "P 3p": 10, "La 4f": 5, "Ge 4s": 2, "the rest": 8}, "states_at_the_fermi_level_per_eV_per_atom_of_its_element": {"La 5d": 0.48, "La 4f": 0.088, "Pd 4d": 0.27, "Ge 4s": 0.038, "Ge 4p": 0.43, "P 3p": 0.18}}, "structure": {"cell": {"a": 4.279, "c": 10.121}, "sites": [["La", "2a", 0, 0, 0], ["Pd", "4b", 0, 0.5, 0.244], ["Ge", "2a", 0, 0, 0.3784], ["P", "2a", 0, 0, 0.6157]], "relaxed_in": "r²SCAN", "starting_structure": "a calculated one from the Open Quantum Materials Database"}, "ground_state": {"method": "r²SCAN", "program": "our DFT code", "energy_above_hull_meV_per_atom": 42, "magnetic_order": "none"}, "notes_on_the_results": {"notes": ["Part of La 5d lies far down, among the s bands, which pull its lower mark down to −8.4 eV, so that isn't given as a value.", "Within 1.5 eV of the Fermi level the density of states, per eV and atom and averaged over about 0.1 eV, is highest (1.09) at −0.95 eV. It stays above half of that from −1.18 to −0.48 eV. Within 1.5 eV of the Fermi level it is lowest (0.22) at +1.15 eV."]}, "run_times": {"this_property": ["Our DFT code, r²SCAN single point with density of states (5 atoms, 9×9×9 k-mesh, 17×17×17 k-mesh for the density of states): 64 s on 4 vCPUs (AMD EPYC)."]}}